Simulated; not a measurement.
{"formula": "BaIr2Si2", "space_group": "P2_1/c", "property": "Mössbauer parameters", "of": {"nucleus": "193Ir"}, "method": {"name": "r²SCAN", "program": "dft", "known_error": "These runs use's own PAW data, which differ from the ground state's."}, "notes": ["Spin–orbit coupling is left out, which can move the gradients at and beside Ir. In our tests it moved some heavy elements' by next to nothing, and Bi's in Bi₂Se₃ by over half."], "values": {"sites": {"Ir1": {"isomer_shift_mm_per_s": 0.72, "quadrupole_splitting_mm_per_s": 5.43, "Vzz_1e21_V_per_m2": 34.4, "asymmetry": 0.4, "Vzz_axis": "at 72° to its shortest bond (to Si)"}, "Ir2": {"isomer_shift_mm_per_s": 0.28, "quadrupole_splitting_mm_per_s": 1.34, "Vzz_1e21_V_per_m2": 8.59, "asymmetry": 0.27, "Vzz_axis": "at 58° to its shortest bond (to Si)"}}, "mean_isomer_shift_mm_per_s": 0.5}, "structure": {"cell": {"a": 7.922, "b": 6.726, "c": 7.725, "beta": 91.83}, "sites": [["Ba", "4e", 0.2345, 0.1175, 0.497], ["Ir", "4e", 0.1377, 0.6671, 0.6705], ["Ir", "4e", 0.3788, 0.6046, 0.3858], ["Si", "4e", 0.0736, 0.5801, 0.3718], ["Si", "4e", 0.4366, 0.6489, 0.6864]], "relaxed_in": "r²SCAN", "starting_structure": "a calculated one from the Materials Project"}, "ground_state": {"method": "r²SCAN", "program": "dft", "energy_above_hull_meV_per_atom": 0, "magnetic_order": "none"}, "notes_on_the_results": {"notes": ["The parameters are for atoms at rest. Velocities are for the γ ray of 73 keV. The splitting has the sign of eQVzz, for the ground level's tabulated quadrupole moment Q of +751 mb (Stone, IAEA, INDC(NDS)-0833, 2021). A site's number counts its element's sites in the structure's order.", "By Löwdin's projections in the DFT code, Ir1's d orbitals hold 8.18 electrons, and dxy + dx²−y² − (dxz + dyz)/2 − dz² is −0.33, with z along the axis of Vzz; Ir2's d orbitals hold 8.11 electrons, and dxy + dx²−y² − (dxz + dyz)/2 − dz² is −0.19, with z along the axis of Vzz. These counts move charge from anions to cations, so they compare only between sites with like neighbours, and to about 0.03 electron. A positive imbalance makes Vzz more positive, but uneven p orbitals, which aren't counted, often outweigh it.", "The isomer shift is against Ir metal, from the density at the nucleus by a straight line that is fitted to the measured shifts of 7 sites. So few sites make the known error itself unsure, and five of them are complex ions, which we calculated in salts of our own choice."]}, "run_times": {"this_property": ["r²SCAN single point with electric field gradients (20 atoms, 480 k-points): 49 s on 16 vCPUs (Intel Xeon).", "r²SCAN single point with electric field gradients on a coarser k-mesh as a check (20 atoms, 224 k-points): 2.9 min on 4 vCPUs (Intel Xeon).", "r²SCAN single point (20 atoms, 224 k-points): 20 s on 16 vCPUs (AMD EPYC).", "Together these used 30 vCPU-minutes."]}}